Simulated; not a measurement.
{"formula": "Sr3Al", "space_group": "Cmcm", "property": "plasma frequency and Fermi velocity", "method": {"name": "r²SCAN", "program": "The DFT code and BoltzTraP2 26.3.1", "known_error": "In our tests on 28 metals, its plasma frequencies missed the measured ones by 13% in the median and were mostly too high, most of all in the magnets Fe and FeSn, at 1.7 and 2.6 times the measured."}, "notes": ["BoltzTraP2 interpolated the bands from 306 irreducible k-points. The sums over the Fermi surface are at 300 K, without spin–orbit coupling. The plasma frequency is Drude's, unscreened. All electrons are taken to have one mean free path λ, which isn't calculated. Correlations that make electrons heavier are left out.", "These are the figures of the magnetic order that is given, and can change much with that order."], "caution": "The crystal's structure or ground state is in some doubt; see the notes after the results.", "values": {"plasma_frequency_eV": 2.45, "rms_fermi_velocity_1e5_m_per_s": 4.35, "resistivity_times_mean_free_path_1e-16_ohm_m2": 38.8, "lowest_plasma_frequency_eV": 1.53, "highest_plasma_frequency_eV": 3.35, "resistivity_times_mean_free_path_along_best_axis_1e-16_ohm_m2": 23.5, "resistivity_times_mean_free_path_along_worst_axis_1e-16_ohm_m2": 85.7, "spin_polarisation_of_current_percent": -25}, "structure": {"cell": {"a": 4.403, "b": 14.782, "c": 10.799}, "sites": [["Sr", "4c", 0, 0.067, 0.25], ["Sr", "8f", 0, 0.3546, 0.0633], ["Al", "4c", 0, 0.7402, 0.25]], "relaxed_in": "r²SCAN", "starting_structure": "a calculated one from the Alexandria database"}, "ground_state": {"method": "r²SCAN", "program": "dft", "energy_above_hull_meV_per_atom": 47, "magnetic_order": "ferromagnetic", "kind_of_order_is_decided_in_this_method": false}, "notes_on_the_results": {"notes": ["The plasma frequency is 3.35 eV along a, 2.11 along b and 1.53 along c, with a root mean square of 2.45.", "The resistivity times λ is 23.5 × 10⁻¹⁶ Ω m² along a, 43.5 along b and 85.7 along c, with a harmonic mean of 38.8.", "The mean plasma frequency is 1.50 eV for the majority spin and 1.94 eV for the minority spin, which add in squares. In these sums the two spins have 0.11 and 0.42 states per eV and atom, with root-mean-square velocities of 5.79 and 3.87 × 10⁵ m/s. With one relaxation time, the current's spin polarisation is 25%, in favour of the minority spin.", "The remaining notes are on the crystal's structure and ground state.", "DFT often gives a metal weak moments that the real one lacks, so this one's may not be real."]}, "run_times": {"this_property": ["r²SCAN single point with band energies, 5 runs (8 atoms, 288 k-points, spin-polarised): from 26 s (bands at 120 k-points) to 41 s (bands at 320 k-points) on 16 vCPUs (AMD EPYC), summing to 2.7 min.", "BoltzTraP2, band interpolation and Boltzmann transport, 3 runs (8 atoms, 13 bands): from 4 s (120 irreducible k-points) to 7 s (306 irreducible k-points) on 4 vCPUs (AMD EPYC), summing to 16 s.", "Together these used 44 vCPU-minutes."]}}